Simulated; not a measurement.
{"formula": "Y2NiPtBi2", "space_group": "Pm", "property": "plasma frequency and Fermi velocity", "method": {"name": "r²SCAN", "program": "The DFT code and BoltzTraP2 26.3.1", "known_error": "In our tests on 28 metals, its plasma frequencies missed the measured ones by 13% in the median and were mostly too high, most of all in the magnets Fe and FeSn, at 1.7 and 2.6 times the measured."}, "caution": "Some of these results are doubtful; see the notes after them.", "values": {"plasma_frequency_eV": null, "rms_fermi_velocity_1e5_m_per_s": null, "resistivity_times_mean_free_path_1e-16_ohm_m2": null}, "structure": {"cell": {"a": 8.076, "b": 4.655, "c": 15.436, "beta": 99.9}, "sites": [["Y", "1a", 0, 0, 0], ["Y", "1a", 0.2462, 0, 0.752], ["Y", "1a", 0.4948, 0, 0.5022], ["Y", "1a", 0.7468, 0, 0.2447], ["Y", "1b", -0.0003, 0.5, 0.5021], ["Y", "1b", 0.2447, 0.5, 0.245], ["Y", "1b", 0.4979, 0.5, 0.0013], ["Y", "1b", 0.7519, 0.5, 0.7528], ["Ni", "1a", 0.1842, 0, 0.5645], ["Ni", "1a", 0.686, 0, 0.06], ["Ni", "1a", 0.9367, 0, 0.8147], ["Ni", "1b", 0.1844, 0.5, 0.0601], ["Pt", "1a", 0.434, 0, 0.3111], ["Pt", "1b", 0.4364, 0.5, 0.814], ["Pt", "1b", 0.6854, 0.5, 0.5642], ["Pt", "1b", 0.9346, 0.5, 0.3112], ["Bi", "1a", 0.1234, 0, 0.3796], ["Bi", "1a", 0.3707, 0, 0.1186], ["Bi", "1a", 0.6337, 0, 0.8788], ["Bi", "1a", 0.8828, 0, 0.6302], ["Bi", "1b", 0.1162, 0.5, 0.8775], ["Bi", "1b", 0.3632, 0.5, 0.6239], ["Bi", "1b", 0.6221, 0.5, 0.3745], ["Bi", "1b", 0.8713, 0.5, 0.1184]], "relaxed_in": "r²SCAN", "starting_structure": "a calculated one from the Open Quantum Materials Database"}, "ground_state": {"method": "r²SCAN", "program": "dft", "energy_above_hull_meV_per_atom": 11, "magnetic_order": "none"}, "notes_on_the_results": {"notes": ["BoltzTraP2 interpolated the bands from 2101 irreducible k-points. The sums over the Fermi surface are at 300 K, without spin–orbit coupling. The plasma frequency is Drude's, unscreened. All electrons are taken to have one mean free path λ, which isn't calculated. Correlations that make electrons heavier are left out. The figures below failed a check, so they are only a guide, and aren't given as values.", "The plasma frequency is 0.16 eV along b, 0.15 at 3° from a and 0.13 at 3° from the normal to the ab plane, with a root mean square of 0.15. The root-mean-square velocity is 3.61 × 10⁵ m/s. On their own k-mesh, these sums have 0.001 states per eV and atom at the Fermi level.", "The resistivity times λ is 9100 × 10⁻¹⁶ Ω m² along b, 9900 at 3° from the normal to the bc plane and 13000 at 3° from c, with a harmonic mean of 10000. A product of over 999 isn't given as a value, since it is only rough, and the k-mesh's noise can make it far too low.", "With under 0.02 states per eV and atom at the Fermi level the sums are unsure, since the k-meshes may miss or misjudge such small pockets of carriers. The valence and conduction bands overlap by next to nothing, if at all, so the number of carriers depends strongly on the temperature.", "A plasma frequency under 0.2 eV may be mostly the k-mesh's noise.", "The remaining notes are on the crystal's structure and ground state.", "The ground state's bands, in r²SCAN, touch or overlap only slightly, and that functional can close a real gap."]}, "run_times": {"this_property": ["r²SCAN single point with band energies, 13 runs (24 atoms, 84 k-points): from 74 s (bands at 46 k-points) to 8.4 min (bands at 320 k-points) on 16 vCPUs, summing to 58 min.", "BoltzTraP2, band interpolation and Boltzmann transport, 5 runs (24 atoms): from 2 s (5 bands, 46 irreducible k-points) to 18 s (7 bands, 2,101 irreducible k-points) on 4 vCPUs (AMD EPYC), summing to 27 s.", "Together these used 16 vCPU-hours."]}}